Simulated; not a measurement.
{"formula": "Ca2Mn3O8", "space_group": "C2/m", "property": "effective masses", "method": {"name": "r²SCAN+U without spin–orbit coupling or phonons, as the bare bands' conductivity masses, averaged over each edge's carriers at 300 K", "program": "The DFT code and BoltzTraP2 26.3.1"}, "notes": ["A carrier's mass is the harmonic mean over directions.", "The distance to the next band is the least at one k-point, among the states within 0.1 eV of the edge.", "A density-of-states mass is that of one band with both spins which would hold as many carriers.", "The moments are held in their order, which a real crystal may have lost at 300 K. Another order, even of nearly the same energy, can halve or double a heavy mass.", "These masses can depend strongly on the U, and with the same U two codes differed by a quarter in one of our tests. Real carriers in such a crystal may hop as small polarons, which are left out.", "Coordinates of k are in the reciprocal axes of the conventional cell.", "The remaining notes are on the crystal's structure and ground state.", "In our tests on oxides, the gap in r²SCAN with a U missed measured ones by 0.5 eV on average, and was about as often too wide as too narrow.", "r²SCAN+U can choose the wrong magnetic order, or give one to a crystal that really has none."], "caution": "Some of these results are doubtful; see the notes after them.", "structure": {"cell": {"a": 11.021, "b": 5.841, "c": 4.947, "beta": 109.66}, "sites": [["Ca", "4i", 0.2759, 0, 0.8347], ["Mn", "2a", 0, 0, 0], ["Mn", "4h", 0, 0.2588, 0.5], ["O", "4i", 0.0964, 0, 0.4024], ["O", "4i", 0.3973, 0, 0.5419], ["O", "8j", 0.1004, 0.2223, 0.8913]], "relaxed_in": "r²SCAN+U (U = 1.7 eV on Mn)", "starting_structure": "a measured one from the Crystallography Open Database"}, "values": {"electron_mass_mₑ": 2.0, "electron_masses_by_direction_mₑ": {"along b": 0.9, "at 3° from a": 2.9, "at 3° from the normal to the ab plane": 13}, "electron_density_of_states_mass_mₑ": 3.7, "effective_density_of_conduction_states_at_300_K_per_cm3": 1.8e+20, "conduction_bottom_at": "near k = (0.02, 0.46, −0.32)", "distance_to_the_next_conduction_band_of_its_spin_eV": 0.26, "distance_to_the_conduction_bottom_of_the_other_spin_eV": 0.67, "hole_mass_mₑ": 6.9, "hole_masses_by_direction_mₑ": {"at 6° from c": 5.3, "along b": 6.3, "at 6° from the normal to the bc plane": 12}, "hole_density_of_states_mass_mₑ": 5.8, "effective_density_of_valence_states_at_300_K_per_cm3": 3.5e+20, "valence_top_at": "near k = (0.01, 0.62, 0)", "distance_to_the_next_valence_band_of_its_spin_eV": 0.04, "distance_to_the_valence_top_of_the_other_spin_eV": 0.33}, "ground_state": {"method": "r²SCAN+U", "program": "dft", "energy_above_hull_meV_per_atom": 0, "magnetic_order": "ferromagnetic", "kind_of_order_is_decided_in_this_method": false}, "notes_on_the_results": {"notes": ["The remaining notes are on the crystal's structure and ground state.", "The magnetic order is undecided, since the lowest states are too close to rank with confidence.", "The gap depends on the order: in r²SCAN+U and on the same k-points, another state, with opposed spins and no net moment, has a gap that is 0.08 eV wider."], "on_the_method": {"known_error": "We have no test on magnets or on bands as narrow as its holes', whose masses depend strongly on the functional and the U, and whose real carriers often hop as small polarons."}}, "run_times": {"this_property": ["r²SCAN+U single point with band energies, 6 runs (13 atoms, 384 k-points, spin-polarised): from 19 s (bands at 2 k-points) to 43 s (bands at 320 k-points) on 16 vCPUs (AMD EPYC), summing to 2.8 min.", "BoltzTraP2, band interpolation and Boltzmann transport (13 atoms, 8 bands, 625 irreducible k-points): 10 s on 4 vCPUs (Intel Xeon).", "Together these used 45 vCPU-minutes."]}}